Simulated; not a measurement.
{"formula": "AcZnSnH", "space_group": "P3m1", "property": "relaxed structure and formation energy", "method": {"name": "r²SCAN", "program": "dft", "known_error": "On compounds other than oxides and halides in our tests, it missed measured formation enthalpies by 0.06 eV per atom and volumes by 1.6% on average."}, "notes": ["A learned potential took the relaxation's first steps, and DFT finished it. No distortion of lower symmetry was looked for, except any that an order of spins or orbitals brings, so the crystal may be unstable against one.", "The values with spin–orbit coupling rest on a further run, with no atom moved. All the others leave it out.", "The hull is built from a list of measured and predicted phases of these elements, in the same method. Most of those were relaxed by a learned potential and then loosely by DFT, which in a few left the potential's cell as it was.", "The formation energy leaves out zero-point energy, which matters with so much hydrogen.", "The formation energy is relative to fcc Ac, hcp Zn, grey Sn and H₂ molecules.", "Our list of phases has no other structure of this formula, so none was compared.", "Actinium has no stable isotope, so this crystal is radioactive.", "With spin–orbit coupling a gap in r²SCAN is usually too narrow, so it needn't be nearer the real one than the gap without."], "caution": "Some of these results are doubtful; see the notes after them.", "values": {"formation_energy_eV_per_atom": -0.696, "energy_above_hull_meV_per_atom": 0, "cohesive_energy_eV_per_atom": 3.34, "band_gap_eV": 0.55, "gap_is_direct": false, "least_direct_gap_eV": 1.04, "density_g_per_cm3": 7.95, "volume_Å3_per_atom": 21.52, "magnetic_order": "none", "formation_energy_with_spin_orbit_eV_per_atom": -0.694, "band_gap_with_spin_orbit_eV": 0.4, "least_direct_gap_with_spin_orbit_eV": 0.86, "dimensions_of_bonding": 3, "is_polar": true, "nearest_neighbours_Å": {"Zn–H": 1.79, "Ac–H": 2.64, "Zn–Sn": 2.66}, "neighbours": {"Ac": "3 H at 2.64 Å, 3 Zn at 3.37 Å and 6 Sn (3 at 3.47 and 3 at 3.66 Å)", "Zn": "1 H at 1.79 Å, 3 Sn at 2.66 Å and 3 Ac at 3.37 Å", "Sn": "3 Zn at 2.66 Å and 6 Ac (3 at 3.47 and 3 at 3.66 Å)", "H": "1 Zn at 1.79 Å and 3 Ac at 2.64 Å"}, "lowest_mixture_of_other_formulas": [{"formula": "AcSnH", "space_group": "Cmcm", "share_of_atoms": 0.663, "formation_energy_eV_per_atom": -0.796, "structure_is_from": "Alexandria"}, {"formula": "AcZn13", "space_group": "Fm-3c", "share_of_atoms": 0.269, "formation_energy_eV_per_atom": -0.244, "structure_is_by_analogy": true}, {"formula": "AcH3", "space_group": "Fm-3m", "share_of_atoms": 0.038, "formation_energy_eV_per_atom": -0.675, "structure_is_from": "the Materials Project"}, {"formula": "Sn", "share_of_atoms": 0.029}], "energy_above_that_mixture_meV_per_atom": -76}, "structure": {"cell": {"a": 4.542, "c": 4.818}, "sites": [["Ac", "1a", 0, 0, 0], ["Zn", "1b", "1/3", "2/3", 0.4408], ["Sn", "1c", "2/3", "1/3", 0.5287], ["H", "1b", "1/3", "2/3", 0.0687]], "relaxed_in": "r²SCAN", "before_relaxation": {"source": "a calculated one from the Alexandria database", "space_group": "P3m1", "cell": {"a": 4.568, "c": 4.752}, "sites": [["Ac", "1a", 0, 0, 0], ["Zn", "1b", "1/3", "2/3", 0.4445], ["Sn", "1c", "2/3", "1/3", 0.5275], ["H", "1b", "1/3", "2/3", 0.0594]]}}, "notes_on_the_results": {"notes": ["With a gap as narrow as this crystal's, r²SCAN can put the wrong valley lowest, as it does in Ge.", "Through its 3 H, Ac shares corners with 6 Ac (Ac–H–Ac 118°). That count leaves out Zn and Sn.", "The relaxed crystal is itself among the listed phases, one from Alexandria.", "No moments survive from a start with parallel spins.", "The band gap is indirect, from A to Γ. The least direct gap lies at A.", "At its size, the gap in r²SCAN is typically 20 to 40% too narrow, by our tests, and can be under half the real one."]}, "run_times": {"relaxation_and_ground_state": ["The learned potential PET-MAD, first guess at the structure, which DFT may not use (4 atoms): 12 s on 4 vCPUs (Intel Xeon).", "r²SCAN single point, 4 runs (4 atoms): from 5 s (144 k-points) to 12 s (5×5×5 k-mesh, spin-polarised) on 4 vCPUs (AMD EPYC), summing to 33 s.", "r²SCAN relaxation (4 atoms, 288 k-points, 6 steps): 28 s on 4 vCPUs (AMD EPYC).", "r²SCAN single point with band energies, 4 runs (4 atoms, 336 k-points): from 8 s (bands at 37 k-points) to 19 s (bands at 189 k-points) on 4 vCPUs (AMD EPYC), summing to 44 s.", "r²SCAN+SOC single point with band energies (4 atoms, 144 k-points, bands at 10 k-points): 22 s on 4 vCPUs (AMD EPYC).", "r²SCAN+SOC single point with band energies (4 atoms, 144 k-points, with a search for the band edges over many further k-points): 33 s on 16 vCPUs (AMD EPYC).", "Together these used 18 vCPU-minutes."]}}